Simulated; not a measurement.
{"property": "migration barrier of a dopant or an impurity", "host": "Si2N2O", "host_structure": "orthorhombic", "guest": "Cu", "defect": "interstitial Cu", "charge": 0, "unpaired_electrons": 1, "choice_of_charge": "A rough first look in r²SCAN tried the charges +2, +1 and 0. This one was taken as the lowest of those over part of the gap. It needn't be the stable one at a given Fermi level.", "definition": "The highest point of the lowest path that was found on which the guest can travel without end in at least one direction, counted from the defect's lowest form (a form is a relaxed local minimum), at a fixed charge and spin. As for diffusion in equilibrium, the path needn't pass through that form, though a guest that starts there has to get out of it first. The guest may take a host atom's site while that atom stays beside it (within 3.3 Å for the lowest form, unless the path has a lower one, and about 4.7 Å on the way, or 0.3 Å more in the larger cell). It leaves out the energy to form the defect, and any trapping at others.", "method": "Plane-wave PAW DFT in our DFT code, on the host's r²SCAN lattice, with the supercell fixed and all atoms free. Forms were relaxed from many starts and joined by climbing-image elastic bands, in r²SCAN at 420 eV, in 80 sites with one mean-value k-point. The search then went on from its low forms and hops in 240 sites with the Γ point. In all it took 109 relaxations and 56 bands in r²SCAN. r²SCAN's barrier is from single points on the deciding structures, at 520 eV with one mean-value k-point. HSE06's adds to each of those the change from r²SCAN to HSE06 in the 80-site cell, where both relaxed the forms and the bands. HSE06 had no search of its own. The number of unpaired electrons was held, and a path on which it changes could be lower. There is no zero-point, thermal, spin–orbit or added dispersion term.", "known_errors": "Against measured barriers of interstitials, r²SCAN missed 13 in covalent semiconductors, mostly silicon, by 0.11 eV on average (at worst 0.75 too low); 5 of H, Li and He in TiO₂, SnO₂ and In₂O₃ by 0.42 eV on average (at worst 1.15 too low); and 10 loosely measured ones, most in nitrides, by 0.43 eV on average (at worst 1.15 too low). HSE06 did about as well. None was of a halogen or in HfO₂, ZrO₂ or Al₂O₃, and a measured barrier can include trapping or be along a harder direction. The search can miss a lower form or path. A second one, with other random starts and twice the effort, moved 3 of 97 barriers by over 0.1 eV. VASP, on the same structures, came within 0.02 eV of 18 r²SCAN barriers of closed-shell defects in hosts with a gap, on average, and 0.11 at worst.", "migration_barrier_eV": {"r2SCAN": 0.28, "HSE06": 0.28}, "r2SCAN_barrier_is_for_travel": "along [0 0 1]", "directions": {"about": "These are r²SCAN's as relaxed, and those by extent count from form A. Directions and planes are in the conventional cell, and stand for their equivalents, which together may span more dimensions than one path does. All but the lowest had a lighter search, and so are upper bounds.", "r2SCAN_barriers_by_extent_of_travel_eV": {"along [0 0 1]": 0.28, "within the (1 0 0) plane": 2.96}}, "path": {"about": "Structures and energies here are r²SCAN's as relaxed, before the final single points, and energies count from form A. A letter stands for all of a form's copies by symmetry, and a hop may be taken either way. Up to five of the lowest forms are listed, with those on the path. Other atoms than those named may lie well off their sites.", "forms": {"A": {"r2SCAN_energy_eV": 0.0, "is": "Cu between the sites. Nearest to the guest are 2 N at 2.43 Å, 2 O at 2.46 to 2.60 Å, 1 O at 2.83 Å, 2 Si at 2.86 Å and 1 N at 3.04 Å."}}, "hops": [{"hop": 1, "between": ["A", "A"], "largest_moves": "Cu by 2.9 Å", "r2SCAN_energies_along_it_eV": [0.0, 0.14, 0.28, 0.21, 0.19, 0.1, 0.0], "is_the_highest": true}], "a_sequence_of_hops_that_repeats": [1], "at_the_highest_saddle": "Nearest to the guest are 1 O at 2.23 Å, 2 N at 2.54 Å, 1 O at 2.57 Å and 2 Si at 2.73 Å."}, "r2SCAN_as_relaxed_by_sites_in_the_supercell_eV": {"80": 0.28, "240": 0.28, "80, for the larger cell's form and saddle": 0.28}, "structures": {"about": "The cells are the host's r²SCAN ones. The atoms are those within 4.5 Å of the guest, in Å from it, as r²SCAN relaxed them. The saddle needn't lie beside the lowest form.", "space_group": "Cmc2_1 (36)", "conventional_cell_ang": [[8.884, 0.0, 0.0], [0.0, 5.501, 0.0], [0.0, 0.0, 4.856]], "supercell_ang": [[8.884, 11.003, 0.0], [8.884, -11.003, 0.0], [8.884, 0.0, -14.568]], "lowest_form": ["Cu 0.00 0.00 0.00", "N -1.94 -1.25 -0.75", "N 1.95 -1.25 -0.75", "O 0.00 -0.78 2.34", "O 0.00 2.58 -0.34", "O 0.00 -0.82 -2.71", "Si -2.86 0.00 0.02", "Si 2.86 0.01 0.02", "N -2.53 1.52 -0.74", "N 2.53 1.52 -0.74", "N -2.54 0.12 1.71", "N 2.54 0.12 1.71", "O 0.00 -3.10 -0.24", "Si -1.58 -1.11 -2.44", "Si 1.58 -1.11 -2.44", "Si -1.59 -1.11 2.47", "Si 1.59 -1.10 2.47", "Si -1.58 2.75 0.01", "Si 1.58 2.76 0.01", "Si -1.57 -2.77 0.02", "Si 1.57 -2.77 0.02", "N -1.93 -2.61 1.69", "N 1.94 -2.61 1.69", "N -1.93 2.88 1.69", "N 1.93 2.88 1.69", "N -2.50 0.14 -3.17", "N 2.50 0.14 -3.17", "Si -2.88 1.66 -2.42", "Si 2.88 1.66 -2.42", "Si -2.87 1.65 2.45", "Si 2.88 1.65 2.45", "O -4.43 -0.34 -0.24", "O 4.43 -0.34 -0.24"], "highest_saddle": ["Cu 0.00 0.00 0.00", "O 0.00 -2.17 0.52", "N 1.97 1.60 -0.03", "N -1.97 1.60 -0.03", "O 0.00 1.32 -2.21", "Si 1.56 1.44 -1.72", "Si -1.56 1.44 -1.72", "N 2.53 -1.19 0.00", "N -2.53 -1.19 0.00", "Si 2.88 0.34 0.74", "Si -2.88 0.34 0.74", "Si 1.60 -2.44 0.75", "Si -1.60 -2.44 0.75", "O 0.00 1.11 2.93", "O 0.00 3.41 0.48", "N 2.50 0.20 2.41", "N -2.51 0.20 2.41", "N 2.50 0.19 -2.44", "N -2.50 0.19 -2.44", "Si 1.58 3.11 0.74", "Si -1.58 3.11 0.74", "Si 2.87 -1.32 -1.69", "Si -2.87 -1.32 -1.69", "Si 1.57 1.44 3.17", "Si -1.57 1.44 3.17", "N 1.95 -2.56 2.42", "N -1.95 -2.56 2.42", "N 1.94 -2.56 -2.44", "N -1.94 -2.56 -2.44", "N 1.94 2.95 2.41", "N -1.94 2.95 2.41", "N 1.99 2.95 -2.45", "N -1.99 2.95 -2.45", "N 1.96 -3.93 -0.02", "N -1.96 -3.93 -0.02", "Si 2.88 -1.31 3.17", "Si -2.88 -1.31 3.17"]}, "warnings_in_any_run_including_those_set_aside": {"cutoff_below_recommended": "The cutoff of 420 eV is below the recommended 500 eV.", "lost_moment": "An atom or the cell lost its initial magnetic moment.", "changed_spin": "The magnetic moment of an atom or the cell changed by 0.1 Bohr magnetons between two SCF runs.", "barrier_in_doubt": "The path is highest at an end point, so it has no barrier, to the accuracy of force_tolerance.", "neb_electronic_states": "The barrier may be based on energies from two different electronic states.", "neb_end_point": "The first end point is at least 1.371 eV higher than another geometry on the same side of the energy maximum, so the barrier from this end point is underestimated."}, "run_times": ["a first look at one charge, with several r²SCAN relaxations side by side, in our DFT code (81 atoms): 274 s on 16 vCPUs (AMD EPYC).", "a stretch of the search, which is many r²SCAN relaxations and elastic bands, in our DFT code, 3 runs (81 to 241 atoms): 3,188 to 6,682 s each on 16 vCPUs (AMD EPYC).", "r²SCAN single point, in our DFT code, 2 runs (81 atoms): 19 to 23 s each on 16 vCPUs (AMD EPYC).", "r²SCAN single point, at the higher cutoff and on the finer mesh, in our DFT code, 2 runs (241 atoms): 92 to 100 s each on 16 vCPUs (AMD EPYC).", "relaxations in r²SCAN and then in HSE06, in our DFT code (81 atoms): 118 s on 16 vCPUs (AMD EPYC).", "elastic bands in r²SCAN and then in HSE06, with their ends' relaxations, in our DFT code (81 atoms): 682 s on 16 vCPUs (AMD EPYC).", "HSE06 single point, in our DFT code (81 atoms): 70 s on 16 vCPUs (AMD EPYC)."]}